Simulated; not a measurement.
{"formula": "Ti3MnPd2Al3", "space_group": "P-62m", "property": "electric field gradients and quadrupole couplings", "method": {"name": "r²SCAN", "program": "our DFT code", "known_error": "In our tests on 74 crystals, none a known magnet or with a U, 83 quadrupole couplings lay typically 10% from the measured ones, but small ones can be far off, and in four salts with nearly degenerate d orbitals Fe's Mössbauer splittings were mostly 1.6 to 3 times too large."}, "notes": ["The gradients are for atoms at rest. Vzz is the tensor's principal value of largest size. A coupling is the size of eQVzz/h, for the isotope's tabulated quadrupole moment Q (Stone, IAEA, INDC(NDS)-0833, 2021).", "The gradient at Pd is what is left of large parts that cancel. In our repeats of gradients over 0.3 × 10²¹ V/m² that passed our other checks, our DFT code's and VASP's sizes differed by over a quarter at 3 of 36 sites of Pd and 12 of 55 of Pt.", "The gradients are those of the magnetic state, whose order, uneven filling of the orbitals or slight distortion can give a site a gradient or an asymmetry that the structure's symmetry forbids. Where it makes a site's atoms differ, the largest is given. An NQR line leaves out the hyperfine field of that order, which would split it."], "caution": "Some of these results are doubtful; see the notes after them.", "structure": {"cell": {"a": 7.321, "c": 2.906}, "sites": [["Ti", "3f", 0.2612, 0, 0], ["Mn", "1b", 0, 0, 0.5], ["Pd", "2c", "1/3", "2/3", 0], ["Al", "3g", 0.6229, 0, 0.5]], "relaxed_in": "r²SCAN", "starting_structure": "a calculated one from the Alexandria database"}, "values": {"sites": {"Ti": {"Vzz_1e21_V_per_m2": 0.87, "asymmetry": 0.85, "isotope": "49Ti", "quadrupole_coupling_size_MHz": 5.19, "highest_NQR_line_MHz": 1.03}, "Mn": {"Vzz_1e21_V_per_m2": 1.03, "asymmetry": 0.0, "isotope": "55Mn", "quadrupole_coupling_size_MHz": 8.25, "highest_NQR_line_MHz": 2.48}, "Pd": {"Vzz_1e21_V_per_m2": 1.84, "asymmetry": 0.0, "isotope": "105Pd", "quadrupole_coupling_size_MHz": 29.4, "highest_NQR_line_MHz": 8.82}, "Al": {"Vzz_1e21_V_per_m2": 0.83, "asymmetry": 0.29, "Vzz_axis": "along c (towards a neighbouring Al)", "isotope": "27Al", "quadrupole_coupling_size_MHz": 2.95, "highest_NQR_line_MHz": 0.872}}}, "ground_state": {"method": "r²SCAN", "program": "our DFT code", "energy_above_hull_meV_per_atom": 64, "magnetic_order": "ferrimagnetic", "kind_of_order_is_decided_in_this_method": false}, "notes_on_the_results": {"notes": ["By Löwdin's projections, Al's p orbital along the axis of Vzz holds 0.79 electrons, and the two across it 0.90 each on average. These counts move charge from anions to cations, so they compare only between sites with like neighbours, and to about 0.03 electron. In our tests an imbalance of under 0.2 electron followed the gradient poorly.", "At Ti, Mn and Pd, a coarser mesh of k-points may change the gradient by up to a quarter, or by 0.04 × 10²¹ V/m² where it is small.", "Where the asymmetry is near 1, Vzz's sign and axis say little.", "The remaining notes are on the crystal's structure and ground state.", "The magnetic order is undecided, since the lowest states are too close to rank with confidence. DFT often gives a metal weak moments that the real one lacks, so this one's may not be real."]}, "run_times": {"this_property": ["Our DFT code, r²SCAN single point with electric field gradients, 2 runs (9 atoms, spin-polarised): 55 s (1,782 k-points) and 78 s (3,388 k-points) on 16 vCPUs (AMD EPYC).", "Our DFT code, r²SCAN single point (9 atoms, 833 k-points, spin-polarised): 2.1 min on 4 vCPUs (AMD EPYC).", "Together these used 44 vCPU-minutes."]}}